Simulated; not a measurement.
{"formula": "MnAl2O4", "space_group": "Fd-3m", "property": "the elastic constants, and the bulk, shear and Young's moduli", "method": {"name": "small strains, starting from the crystal as relaxed in optB86b-vdW", "program": "VASP 6.6.1", "run_in": "optB86b-vdW", "as_run": ["VASP strained the relaxed crystal, in optB86b-vdW."], "in_general": "The cell is strained slightly along each independent direction, its atoms are relaxed, and the elastic constants are read from the stresses, in the ground state's own method and magnetic order. The moduli are Hill's means for a dense polycrystal at 0 K. They say how a perfect crystal gives at first, and nothing of when it yields or breaks. Our DFT code, VASP or ABINIT gives the forces and stresses, and our own scripts fit the constants to them. Outside our DFT code they also relax the atoms, and they correct VASP's stress for its cutoff."}, "notes": ["VASP strained the relaxed crystal, in optB86b-vdW."], "structure": {"origin_choice": 2, "cell": {"a": 8.227}, "sites": [["Mn", "8a", 0.125, 0.125, 0.125], ["Al", "16d", 0.5, 0.5, 0.5], ["O", "32e", 0.2659, 0.2659, 0.2659]], "relaxed_in": "optB86b-vdW", "starting_structure": "a calculated one from the Materials Project"}, "values": {"bulk_modulus_in_GPa": 188, "shear_modulus_in_GPa": 75, "Young's_modulus_in_GPa": 199}, "notes_on_the_results": {"notes": ["Elastic constants in GPa (atoms relaxed under strains of about 1%): C₁₁ = 263, C₁₂ = 150, C₄₄ = 91.8.", "A polycrystal, by Hill's mean: bulk modulus 188 GPa, shear modulus 75.4 GPa, Young's modulus 199 GPa, Poisson's ratio 0.32."]}, "run_times": {"this_calculation": ["The learned potential PET-OMat, finite-difference Hessian to precondition DFT's relaxation, 3 runs (14 atoms): 12 to 13 s each on 4 vCPUs (AMD EPYC), summing to 37 s.", "VASP, optB86b-vdW relaxation in a fixed cell for the elastic constants, 3 runs (14 atoms, 5×5×5 k-mesh, spin-polarised): from 2.0 min (2 steps) to 5.3 min (3 steps) on 16 vCPUs, summing to 12 min.", "Together these used 3.3 vCPU-hours."]}}